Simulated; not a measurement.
{"formula": "V12RhAl3", "space_group": "Pmmm", "property": "orbital make-up of the electronic states", "method": {"name": "r²SCAN, with Löwdin's projections of the states", "program": "our DFT code", "known_error": "In our tests on 61 crystals, our DFT code and VASP agreed within 0.05 eV on a centre and 1 point on a share nine times in ten, but another choice of orbitals often changes a share by 10 to 60% of itself, and typically moves a centre by 0.1 eV, or by 0.3 for an early metal's d and 0.7 for a metal's p."}, "notes": ["Our DFT code projects the states on free atoms' orbitals, made orthogonal by Löwdin's method, and our own script averages over energy, so counts and shares are approximate.", "A shell's centre is the mean energy of the middle 80% of its filled states, over all its element's atoms, and its marks are the means around their 10% and 90% points. Its count includes its share of the bonds, so a formally empty shell has one too.", "Energies are from the Fermi level, and states are counted down to −12 eV, or −17 for V 3d and Al 3p. A shell may have gaps between its marks, so its centre is a mean and needn't be a level. Weight in a distant band can pull a mark far out, and the centre too.", "Densities of states are of both spins, and are converged to about 5%, except beside narrow peaks and in dips. Those at the Fermi level are averaged over about 0.1 eV, so beside a steep edge they take in its tail.", "The rest of the states lies in shells that aren't named, such as most elements' outer s, or in no orbital, as between the atoms. Most metals' empty p shells aren't projected on, so their neighbours' counts and shares take in part of that weight."], "caution": "The crystal's structure or ground state is in some doubt; see the notes after the results.", "structure": {"cell": {"a": 4.765, "b": 4.746, "c": 9.586}, "sites": [["V", "2m", 0, 0.2513, 0], ["V", "2n", 0, 0.2433, 0.5], ["V", "2s", 0.5, 0, 0.1183], ["V", "2s", 0.5, 0, 0.3676], ["V", "4x", 0.2547, 0.5, 0.2477], ["Rh", "1f", 0.5, 0.5, 0], ["Al", "1h", 0.5, 0.5, 0.5], ["Al", "2q", 0, 0, 0.25]], "relaxed_in": "r²SCAN", "starting_structure": "a calculated one from the Alexandria database"}, "values": {"filled_shells": {"V 3d": {"electrons_per_atom": 4.0, "centre_eV": -1.49, "lower_mark_eV": -3.6, "upper_mark_eV": -0.3}, "Rh 4d": {"electrons_per_atom": 8.2, "centre_eV": -3.76, "lower_mark_eV": -4.5, "upper_mark_eV": -1.8}, "Al 3p": {"electrons_per_atom": 2.6, "centre_eV": -2.68, "lower_mark_eV": -4.8, "upper_mark_eV": -0.9}}, "states_at_the_fermi_level_per_eV_per_atom": 1.16, "mean_states_per_eV_per_atom_in_ranges_from_the_fermi_level": {"−1.5 to 0 eV": 1.31, "−0.3 to 0 eV": 1.29, "0 to 0.3 eV": 1.0, "0 to 1.5 eV": 0.84}, "shares_at_the_fermi_level_percent": {"V 3d": 85, "Al 3p": 4, "Rh 4d": 1, "the rest": 10}, "states_at_the_fermi_level_per_eV_per_atom_of_its_element": {"V 3d": 1.32, "Rh 4d": 0.23, "Al 3p": 0.23}}, "ground_state": {"method": "r²SCAN", "program": "our DFT code", "energy_above_hull_meV_per_atom": 70, "magnetic_order": "antiferromagnetic", "kind_of_order_is_decided_in_this_method": false}, "notes_on_the_results": {"notes": ["Within 1.5 eV of the Fermi level the density of states, per eV and atom and averaged over about 0.1 eV, is highest (1.78) at −1.40 eV. It stays above half of that from −2.23 to −0.63 eV, which reaches beyond those 1.5 eV. Within 1.5 eV of the Fermi level it is lowest (0.57) at +0.80 eV.", "The remaining notes are on the crystal's structure and ground state.", "The magnetic order is undecided, since the lowest states are too close to rank with confidence. DFT often gives a metal weak moments that the real one lacks, so this one's may not be real."]}, "run_times": {"this_property": ["Our DFT code, r²SCAN single point with density of states (16 atoms, 256 k-points, 1,372-point k-mesh for the density of states, spin-polarised): 4.9 min on 16 vCPUs (AMD EPYC)."]}}